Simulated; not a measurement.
{"formula": "MoO3", "space_group": "R3c", "property": "band gap", "method": {"name": "HSE06, without phonons or spin–orbit coupling, but for the values that name the coupling", "program": "dft", "known_error": "In our tests on 25 oxides of early transition metals to which it gave 2 to 4 eV, HSE06 missed the measured gap, mostly an edge of absorption, by 0.4 eV on average, and was usually too wide."}, "notes": ["HSE06's band edges were sought on its k-mesh, at points where the ground state's bands lie at or near their edges, and where its own levels pointed to a narrower gap. So a place that symmetry doesn't fix is usually taken from those bands, and is only rough.", "Coordinates of k are in the reciprocal axes of the conventional cell."], "caution": "The crystal's structure or ground state is in some doubt; see the notes after the results.", "values": {"band_gap_eV": 3.69, "gap_type": "indirect", "valence_top_at": "Γ", "conduction_bottom_at": "near k = (0.32, 0, 0.3)", "least_direct_gap_eV": 3.74, "least_direct_gap_at": "near k = (0, 0.15, 0.21)", "band_gap_with_spin_orbit_eV": 3.62}, "measured": ["Measured on MoO3 (Pnma): band gap 2.9 eV.", "Measured on MoO3 (Pnma): band gap 2.8 eV (powder, diffuse reflectance).", "Measured on MoO3 (Pnma): optical gap 3.05 eV (approximate).", "Measured on MoO3 (orthorhombic alpha-MoO3, Pnma): smallest direct gap 3.2 eV (nanostructure, diffuse reflectance spectroscopy)."], "structure": {"cell": {"a": 5.266, "c": 13.459}, "sites": [["Mo", "6a", 0, 0, 0], ["O", "18b", 0.0002, 0.4286, 0.2747]], "relaxed_in": "r²SCAN", "starting_structure": "a calculated one from the Alexandria database"}, "ground_state": {"method": "r²SCAN", "program": "dft", "energy_above_hull_meV_per_atom": 14, "band_gap_eV": 2.76, "magnetic_order": "none"}, "notes_on_the_results": {"notes": ["The gap with spin–orbit coupling is HSE06's, less the 0.07 eV that the coupling takes from the gap in r²SCAN on this structure.", "The remaining notes are on the crystal's structure and ground state.", "The crystal's relaxation began in space group Cc with 8 atoms in the primitive cell, and ended within 0.03 Å of the higher symmetry of space group R3c.", "The crystal lies 14 meV per atom above another structure of this formula, one from the Materials Project in space group P2_1/c."]}, "run_times": {"this_property": ["HSE06 single point with band energies (8 atoms, 100 k-points, bands at 10 k-points): 21 s on 16 vCPUs (AMD EPYC).", "r²SCAN+SOC single point with band energies (8 atoms, 100 k-points, with a search for the band edges over many further k-points): 14 s on 16 vCPUs (AMD EPYC).", "Together these used 9.3 vCPU-minutes.", "Of these, the runs added for a study of the band edges with spin–orbit coupling (methods run: r²SCAN+SOC) used 3.7 vCPU-minutes.", "A calculation may also rest on runs that weren't added for it."]}}